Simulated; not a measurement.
{"property": "binding of a point defect to a dislocation", "host": "Si", "host_structure": "diamond-cubic", "dislocation": "90° Shockley partial", "burgers_vector": "1/6⟨112⟩, 2.22 Å long", "line": "⟨110⟩", "glide_plane": "{111}", "form": "glide set, with the double-period reconstruction", "defect": "Sb in place of Si", "series": ["Substitutes for Si, and its vacancy, at the 90° Shockley partial (double period) in Si, by defect", "Sb in place of Si at the dislocations of Si, by dislocation", "Substitutional Sb at the 90° Shockley partial (double period) in diamond-cubic elements, by host"], "definition": "The defect's energy in the perfect crystal less that at its best place found at the core, each over the same cell without it, so that a positive value means attraction. The defect is defined by the atoms added and removed, and may take any shape. The main value has the Fermi level at the middle of each method's own gap, and on each side the charge that HSE06 makes stable there, among those found. The cores' own bands keep their filling.", "cell": "A periodic cell of 576 atoms, 15.4 Å long along the line, has two straight dislocations of opposite sign, joined by a ribbon of intrinsic stacking fault. Each lies 19 Å from the nearest other, and the cell was strained to cancel its mean stress, except along the line. One dislocation takes the defect.", "method": "Plane-wave PAW DFT in our DFT code, at 0 K, with no vibrations or spin–orbit coupling. Every run has a cutoff of 330 eV (the middle of its fade, and below the program's default for many elements) and Gaussian smearing of 0.01 eV. r²SCAN relaxed the structures, at its own lattice. The values in HSE06 and a dielectric-dependent r²SCAN hybrid (8.5% exact exchange, which is 1/ε∞ in r²SCAN) are single points on those. Each supercell's energy follows our DFT code's search for lower electronic states, magnetic ones included. The reference is a perfect supercell of 576 atoms with the same length along the line. Forces are under 0.02 eV/Å, at the k-point (¼, ¼, ¼). Charged cells have Kumagai and Oba's correction, with r²SCAN's static permittivity (a mean of 11.7), and the two cells are aligned by the potential at the atoms farthest from the cores. A charge counts only where our own test finds its carriers bound to the defect, and not spread through the cell or along a core. A carrier that only a hybrid's own relaxation would trap is missed.", "search": "At the core the learned potential PET-MAD made 79 relaxations, from unlike sites and from random leaps. At each charge of the main search another learned potential relaxed 59 starts. DFT relaxed 12 structures: the lowest of those and some sites picked for their strain or bonding, and at other charges its own lowest and some with a bond opened. The perfect crystal was searched likewise, with 3 in DFT.", "known_errors": "This kind of calculation missed its small check against measurements. In Si, r²SCAN binds neutral O 44% and neutral B 90% more strongly than measured, and neutral Au 53% more weakly, though measurements average over sites. A weaker check of sites, mostly against images of nitride alloys, passed with 9 of 10: in eight cases in GaN, AlN and diamond (four from one experiment) r²SCAN puts the solute on the observed side of the core, as its size alone would, and in GaN it picks the dislocation that gathers more Al, but not the one that gathers more Mg. Binding energies in other hosts, and the charge levels, are unchecked. In 15 repeats, a cell with 1.8 times the atoms changed r²SCAN's binding by 0.025 eV (3%) on average, and by up to 0.08 eV (20%) for a charged dopant in GaAs. In 5, a longer line changed it by 0.016 eV (1%) on average. In 29 random cases, two searches from different seeds, one twice as wide and neither with exchanges of atoms, gave main values within 0.05 eV in 25. For a vacancy and an interstitial in SiC they differed by 0.6 and 0.7 eV (19 and 66%). In 6 cases the energy at some charge differed by over 0.1 eV, so the other charges and the levels are less sure. On 67 bindings in 14 semiconductors, r²SCAN in VASP differed by 0.024 eV (2%) on average, and at most by 0.18 eV (43%), for Cu in InP. That leaves out five in which VASP ended in another spin state, and those in which it gave no value. In 58 tests of r²SCAN, PBEsol and RPBE on small cells, these settings gave forces within 0.5% of those at 600 eV with the default cores.", "charge": {"at_the_core": 1, "in_the_perfect_crystal": 1}, "binding_energy_eV": {"r²SCAN": 0.3, "HSE06": 0.28, "dielectric-dependent r²SCAN hybrid": 0.3}, "agreement": "All find attraction. They span 0.02 eV, or 7% of their mean size.", "by_charge": {"+1": {"r²SCAN at the core": "4 Si at 2.58–2.68 Å, 0.0 μB", "r²SCAN in the perfect crystal": "4 Si at 2.56 Å, 0.0 μB", "binding_eV": {"r²SCAN": 0.3, "HSE06": 0.28}}, "0": {"r²SCAN at the core": "leaves electrons in a band", "r²SCAN in the perfect crystal": "leaves electrons in a band"}, "−1": {"r²SCAN at the core": "leaves electrons in a band", "r²SCAN in the perfect crystal": "leaves electrons in a band"}}, "charge_levels": {"about": "Transitions between the charges that count, in eV above the perfect crystal's valence edge, so with no shallow, hydrogen-like ones. HSE06 has only the charges that r²SCAN makes stable in or near its gap, at the core or in the crystal. The core's are given only within the window in which the clean core stays neutral, as judged by the clean array's bands and by opening a bond to trap two carriers.", "r²SCAN": {"crystal's_gap": 0.77, "in_the_perfect_crystal": "none found", "window": [0.07, 0.59], "at_the_core": "none found", "binding_eV_with_the_Fermi_level_at_the_window's_ends": [0.3, 0.3]}, "HSE06": {"crystal's_gap": 1.15, "in_the_perfect_crystal": "none found", "window": [0.09, 0.97], "at_the_core": "none found", "binding_eV_with_the_Fermi_level_at_the_window's_ends": [0.28, 0.28]}}, "by_place": {"about": "r²SCAN's binding at each unlike place that it relaxed, with the charge +1 there and in the perfect crystal.", "columns": ["x from the core's middle (Å)", "y", "the clean site's volume (% over the crystal's)", "nearest atoms", "binding (eV)"], "rows": [[2.2, 3.5, 6.6, "4 Si at 2.58–2.68 Å", 0.3], [-1.2, 3.6, 4.6, "4 Si at 2.56–2.66 Å", 0.24], [0.1, 2.8, 6.6, "4 Si at 2.59–2.64 Å", 0.22], [0.6, -0.4, 0.0, "4 Si at 2.53–2.63 Å", 0.11], [-11.0, -8.9, 0.1, "4 Si at 2.56 Å", 0.01, "between the dislocations"], [-2.2, -3.6, -5.9, "4 Si at 2.51–2.54 Å", -0.19]]}, "structures_in_r²SCAN": {"about": "Of the main states. Atoms are given in Å from the guest, with z along the line, and at the core y normal to {111}. The crystal's nearest neighbours are 2.36 Å apart. A Löwdin charge depends on its basis, and suits only a comparison of the two places.", "clean_core": {"period_ang": 7.7, "in_7.70_ang_of_line": {"rings_of_3_4_5_or_7_atoms": {"5": 4, "7": 8}, "atoms_without_their_four_usual_neighbours": {}}, "shortest_and_longest_bonds_ang": {"Si–Si": [2.31, 2.46]}, "least_and_greatest_bond_angle_deg": [94, 134]}, "at_the_core": {"ang_from_the_core's_middle": 4.1, "side": "away from the extra half-plane (stretched)", "clean_site's_Voronoi_volume_percent_over_the_crystal's": 6.6, "clean_site's_neighbours": {"Si": 4}, "electron's_potential_energy_at_the_clean_site_over_the_far_atoms'_eV": -0.35, "nearest_atoms": "4 Si at 2.58–2.68 Å", "ang_off_its_site": 0.03, "host_atoms_that_moved_over_0.3_bonds": 0, "Lowdin_charge_e": 0.31, "moment_added_to_the_cell_muB": 0.0, "charge_correction_eV": 0.06, "atoms": ["Sb 0.00 0.00 0.00", "Si 1.38 -0.73 2.06", "Si 1.42 -0.72 -2.07", "Si 0.02 2.62 0.00", "Si -2.56 -0.78 0.12", "Si 0.15 0.14 -3.88", "Si 1.57 -3.08 1.78", "Si 0.15 0.14 3.91", "Si -3.42 0.07 -1.91", "Si -1.12 3.31 -1.95", "Si -1.12 3.30 1.97", "Si -3.43 0.06 2.10", "Si 0.63 -3.97 -0.26", "Si 2.30 3.32 0.00", "Si 3.56 0.17 1.93", "Si 3.58 0.20 -1.93", "Si 1.83 -3.05 -2.04"]}, "in_the_perfect_crystal": {"nearest_atoms": "4 Si at 2.56 Å", "ang_off_its_site": 0.0, "host_atoms_that_moved_over_0.3_bonds": 0, "Lowdin_charge_e": 0.34, "moment_added_to_the_cell_muB": 0.0, "charge_correction_eV": 0.07, "atoms": ["Sb 0.00 0.00 0.00", "Si 1.21 -0.85 -2.09", "Si 1.21 -0.85 2.09", "Si -2.41 -0.85 0.00", "Si 0.00 2.56 0.00", "Si -0.01 0.01 3.90", "Si -0.01 0.01 -3.90", "Si -3.37 0.01 1.96", "Si -3.37 0.01 -1.96", "Si -2.24 -3.19 0.00", "Si 1.12 -3.19 -1.94", "Si 3.39 0.01 1.94", "Si 1.12 -3.20 1.94", "Si 3.39 0.01 -1.94", "Si -1.13 3.18 1.96", "Si -1.13 3.18 -1.96", "Si 2.27 3.18 0.00"]}}, "run_times": ["r²SCAN relaxation of the host alone in the dipole's cell, with a search for lower electronic states, in our DFT code (576 atoms): 339 s on 32 vCPUs (AMD EPYC).", "a search of a defect's sites and shapes, with the learned potential PET-MAD, 2 runs (576 atoms): 154 to 271 s each on 16 vCPUs (AMD EPYC).", "r²SCAN relaxation of the defect in the dipole's cell, with a search for lower electronic states, in our DFT code, 12 runs (576 atoms): 312 to 850 s each on 32 vCPUs (AMD EPYC).", "relaxations with a learned potential, and not DFT, 6 runs (576 atoms): 4 to 13 s each on one shared H100.", "HSE06 single point of the defect in the dipole's cell, with a search for lower electronic states, in our DFT code (576 atoms): 45 s on one H200.", "HSE06 single point of the host alone in the dipole's cell, with a search for lower electronic states, in our DFT code (576 atoms): 44 s on one H200.", "r²SCAN relaxation of carriers that the clean core traps, in the dipole's cell, with a search for lower electronic states, in our DFT code, 2 runs (576 atoms): 328 to 339 s each on 32 vCPUs (AMD EPYC).", "dielectric-dependent r²SCAN hybrid single point of the defect in the dipole's cell, with a search for lower electronic states, in our DFT code (576 atoms): 58 s on one H200.", "dielectric-dependent r²SCAN hybrid single point of the host alone in the dipole's cell, with a search for lower electronic states, in our DFT code (576 atoms): 54 s on one H200.", "r²SCAN relaxation of the host alone in the perfect supercell, with a search for lower electronic states, in our DFT code (576 atoms): 321 s on 32 vCPUs (AMD EPYC).", "r²SCAN relaxation of the defect in the perfect supercell, with a search for lower electronic states, in our DFT code, 3 runs (576 atoms): 315 to 526 s each on 32 vCPUs (AMD EPYC).", "HSE06 single point of the defect in the perfect supercell, with a search for lower electronic states, in our DFT code (576 atoms): 41 s on one H200.", "HSE06 single point of the host alone in the perfect supercell, with a search for lower electronic states, in our DFT code (576 atoms): 47 s on one H100.", "dielectric-dependent r²SCAN hybrid single point of the defect in the perfect supercell, with a search for lower electronic states, in our DFT code (576 atoms): 63 s on one H200.", "dielectric-dependent r²SCAN hybrid single point of the host alone in the perfect supercell, with a search for lower electronic states, in our DFT code (576 atoms): 56 s on one H200."]}